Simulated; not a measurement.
{"material": "amorphous Si₃₅Ge₃₁Se₃₄", "nominal_atomic_percent": {"Ge": 31.0, "Se": 34.0, "Si": 35.0}, "how_its_cells_were_made": "A learned potential (a NEP) cooled 6 melts of about 100 atoms (starting temperature 1200 K) at 0.7 K/ps, under 0.3 GPa, and another, PET-MAD, annealed them. VASP, in r²SCAN+rVV10 without spin, then relaxed each glass's atoms and volume at 0 K. The melts were cooled under a load, which was chosen to bring six trial glasses near their measured densities. So fast a quench leaves more disorder than a real glass has, and the composition may really crystallise or unmix.", "cell": "Number 4 of 6. One cell's values scatter about the glass's.", "atoms_in_the_cell": {"Ge": 31, "Se": 34, "Si": 35}, "structure": {"method": "A learned potential's quench, last relaxed in r²SCAN+rVV10 by our DFT code.", "cubic_cell_side_angstrom": 13.505, "positions_angstrom": {"Ge": [[3.63, 12.51, 6.39], [9.57, 3.73, 10.83], [3.81, 7.36, 11.53], [7.9, 5.59, 10.61], [8.6, 8.51, 8.35], [11.18, 9.76, 6.25], [1.55, 2.0, 6.84], [0.43, 1.38, 9.1], [10.05, 1.43, 9.9], [1.4, 9.58, 13.46], [10.94, 12.97, 11.26], [8.44, 8.0, 10.77], [1.66, 9.01, 5.98], [6.09, 5.45, 9.03], [10.17, 4.34, 13.1], [10.92, 9.18, 2.37], [3.09, 10.32, 7.5], [9.6, 9.44, 4.39], [10.2, 13.3, 4.09], [11.18, 0.19, 6.37], [1.42, 7.79, 11.82], [4.91, 10.01, 2.97], [10.85, 10.26, 0.06], [12.49, 6.51, 7.33], [8.09, 0.76, 3.13], [1.26, 8.57, 2.2], [11.62, 4.19, 7.67], [11.37, 6.82, 1.87], [2.78, 6.1, 8.02], [10.62, 8.54, 11.8], [11.28, 6.52, 12.96]], "Se": [[8.13, 7.56, 4.58], [11.63, 4.9, 10.14], [1.77, 4.41, 9.46], [7.52, 12.0, 2.4], [2.35, 2.06, 12.15], [6.66, 1.88, 10.76], [7.02, 4.36, 2.66], [7.04, 9.55, 11.96], [6.87, 11.09, 6.02], [3.41, 11.84, 11.12], [12.09, 2.82, 13.24], [3.59, 4.84, 0.86], [4.02, 0.28, 8.36], [0.86, 4.52, 2.58], [9.27, 1.68, 1.22], [4.98, 13.25, 4.57], [7.34, 1.54, 7.0], [13.27, 3.02, 5.46], [9.53, 12.18, 12.99], [6.7, 5.11, 12.64], [5.11, 9.05, 7.99], [10.49, 4.96, 3.15], [6.3, 5.52, 6.66], [5.59, 1.59, 0.48], [13.24, 13.03, 12.13], [7.28, 12.06, 9.61], [12.77, 6.71, 4.95], [13.31, 12.13, 2.11], [3.9, 11.76, 1.49], [4.04, 6.51, 4.19], [2.44, 1.58, 2.36], [1.58, 13.48, 5.37], [9.34, 4.65, 7.06], [5.4, 8.07, 1.48]], "Si": [[3.54, 2.55, 0.6], [2.95, 8.56, 3.93], [0.76, 8.91, 9.84], [8.25, 10.93, 7.83], [8.52, 11.56, 4.42], [3.46, 3.62, 10.85], [4.43, 5.22, 12.29], [1.93, 10.97, 9.55], [4.18, 1.81, 3.86], [11.7, 1.77, 8.18], [2.91, 5.25, 5.73], [13.28, 10.35, 5.36], [3.49, 10.59, 13.11], [0.74, 4.97, 4.78], [5.07, 8.86, 12.89], [6.19, 2.23, 2.61], [0.23, 6.48, 1.66], [11.61, 11.54, 9.45], [4.47, 7.22, 9.24], [7.85, 0.74, 9.12], [0.14, 6.07, 12.83], [8.24, 6.74, 6.7], [5.28, 3.21, 9.49], [10.99, 8.26, 8.06], [5.14, 2.09, 7.47], [0.2, 12.44, 8.77], [3.63, 2.99, 5.86], [1.02, 7.65, 7.87], [13.29, 12.43, 6.43], [13.09, 11.22, 0.02], [13.07, 10.05, 3.05], [10.4, 11.7, 7.48], [9.1, 3.87, 1.72], [13.29, 4.01, 11.69], [11.96, 9.27, 9.95]]}}, "density": {"method": "The volume that VASP's r²SCAN+rVV10 gave after the learned potential's quench.", "known_error": "It was about 4% under the measured density in 32 chalcogenide glasses and films.", "g_per_cm3": 3.99}, "thermal_conductivity": {"method": "Calculated by the harmonic theory of Allen and Feldman, in r²SCAN+rVV10 without spin, by our plane-wave PAW DFT code. That relaxed the cell's atoms again at its volume, to 0.003 eV/Å, and found its force constants by perturbation theory, at 300 eV and Γ. They were interpolated to 4×4×4 wavevectors. The long-ranged forces of the Born charges are left out in this cell, where the filled and empty levels at that k-point, which may be a defect's, lie within 0.5 eV, and the levels there are smeared by 0.05 eV. A mode's diffusivity sums its couplings to the others by the heat flux, and we gave that sum's delta function a Gaussian's standard deviation of 0.62 meV, which is four spacings of the lower half of the modes. The modes have Bose–Einstein statistics, and the structure is frozen at every temperature. Anharmonicity, the long free paths of sound waves, any electrons' heat and a film's interfaces are left out.", "known_error": "It usually reads low, and it failed its check on changes. For about 35 chalcogenide glasses and films at room temperature, it gave a median of about 0.75 of the measured value, and 0.6 to 1.15 for eight in ten. Most bulk selenides read about 0.7, as did Ge₂Sb₂Te₅, the best-measured film, while one laboratory's films and two Te-rich glasses mostly read high. It followed the changes among bulk Ge–Ga–Se glasses, but among like tellurides it did worse than assuming none. Other temperatures are unchecked, and many such glasses soften or crystallise below 600 K.", "at_300_k_w_per_m_k": 0.249, "along_x_y_and_z_at_300_k_w_per_m_k": [0.223, 0.264, 0.258], "by_temperature_w_per_m_k": {"100 K": 0.204, "150 K": 0.227, "200 K": 0.239, "250 K": 0.245, "300 K": 0.249, "400 K": 0.253, "500 K": 0.254, "600 K": 0.256}}, "run_times": ["r²SCAN+rVV10 relaxation, perturbation theory and Allen–Feldman sums in our DFT code (100 atoms): 621 s on 16 vCPUs (AMD EPYC)."]}